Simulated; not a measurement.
{"series": "Cu in place of Co at the grain boundaries of CoAl (CsCl type)", "what_changes": "the boundary", "about": "These values are gathered from the members' own records, and the series may have further members that aren't given here. A pair of members is compared in the methods that have both. The methods disagree on it if two put it in opposite orders, each by more than any stated margin, and it's otherwise too close to tell if one is within that margin. Signs are counted likewise. A percentage is null where the mean size is within the margin. Agreement between methods doesn't show that they're right.", "quantities": [{"quantity": "segregation energy, in eV: the guest's lowest form at the boundary less its lowest in the bulk, so negative where it's bound", "methods_and_checks": ["A guest is kept to its named sort of site, in the bulk too, though it may prefer another. In our tests on 6 cases in conducting compounds, twice the area moved the lowest segregation energy by 0.03 eV on average (3% of the mean size, and at most 0.05 eV), and the change in the work of separation by 0.02 eV on average (2% of the mean size, and at most 0.03 eV). Harder searches on other potentials found a form over 0.05 eV lower, in the bulk or at the boundary, in 1 of 20 random cases, and on the faces in 1 of 20. The wider cells were of NiAl, RuAl and TiN, the searches were in those, ZrN and TaN, and neither had a silicide or an antisite. Too few measurements could be compared to pass or fail our segregation energies in conducting compounds. Against the only one, a loosely measured free energy in NiAl, r²SCAN bound the guest too strongly, by 438% of the measured size."], "members": [{"member": "Σ3 (112)[1-10] symmetric tilt boundary"}, {"member": "Σ5 (310)[001] symmetric tilt boundary"}, {"member": "Σ9 (221)[1-10] symmetric tilt boundary"}]}, {"quantity": "change in the ideal work of separation, in eV for each guest, when the boundary is parted into two free faces, with the guest in its lowest form on or just under either face", "methods_and_checks": ["A guest is kept to its named sort of site, in the bulk too, though it may prefer another. In our tests on 6 cases in conducting compounds, twice the area moved the lowest segregation energy by 0.03 eV on average (3% of the mean size, and at most 0.05 eV), and the change in the work of separation by 0.02 eV on average (2% of the mean size, and at most 0.03 eV). Harder searches on other potentials found a form over 0.05 eV lower, in the bulk or at the boundary, in 1 of 20 random cases, and on the faces in 1 of 20. The wider cells were of NiAl, RuAl and TiN, the searches were in those, ZrN and TaN, and neither had a silicide or an antisite. Too few measurements could be compared to pass or fail our changes to cohesion in conducting compounds. r²SCAN had the right sign for 0 of 2 guests that mechanical tests find to strengthen NiAl's boundaries, or for 2 of 2 with the guest left where the cut finds it. No other compound was checked."], "members": [{"member": "Σ3 (112)[1-10] symmetric tilt boundary"}, {"member": "Σ5 (310)[001] symmetric tilt boundary"}, {"member": "Σ9 (221)[1-10] symmetric tilt boundary"}]}]}